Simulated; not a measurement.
{"formula": "C2H7O2N3", "space_group": "P-1", "property": "spin–orbit splittings at the band edges", "method": {"name": "r²SCAN with spin–orbit coupling", "program": "dft", "known_error": "In our tests on 11 semiconductors with no atom heavier than tellurium, r²SCAN's split-off energies were typically 5% under the measured ones (in Carrier and Wei, arXiv:cond-mat/0403409), while its gaps are usually too narrow, and its spin splittings have had only one test against measurement (Sakano et al., arXiv:1205.3005)."}, "notes": ["The bands, and so the gap, were made self-consistent with spin–orbit coupling, with no atom moved.", "The crystal has an inversion, which with time reversal keeps every level twofold, so no band's spins are split.", "Coordinates of k are in the reciprocal axes of the conventional cell.", "The remaining notes are on the crystal's structure and ground state.", "In a crystal of molecules, the gap in r²SCAN+rVV10 was typically 35 to 45% narrower than by G₀W₀ in our tests."], "structure": {"cell": {"a": 4.235, "b": 6.258, "c": 8.407, "alpha": 106.53, "beta": 93.26, "gamma": 95.53}, "sites": [["C", "2i", 0.0546, 0.3334, 0.3093], ["C", "2i", 0.0997, 0.8782, 0.6607], ["H", "2i", 0.0077, 0.7803, 0.9493], ["H", "2i", 0.0764, 0.0077, 0.3476], ["H", "2i", 0.1117, 0.5422, 0.6844], ["H", "2i", 0.2006, 0.8342, 0.5399], ["H", "2i", 0.2557, 0.408, 0.4014], ["H", "2i", 0.2672, 0.4382, 0.1238], ["H", "2i", 0.3527, 0.1801, 0.1313], ["O", "2i", 0.3108, 0.7133, 0.098], ["O", "2i", 0.3968, 0.2602, 0.6724], ["N", "2i", 0.1765, 0.2871, 0.1421], ["N", "2i", 0.3446, 0.9854, 0.7954], ["N", "2i", 0.4719, 0.1767, 0.7868]], "relaxed_in": "r²SCAN+rVV10", "starting_structure": "a measured one from the Crystallography Open Database"}, "values": {"r²SCAN_gap_without_the_coupling_eV": 3.99, "r²SCAN_gap_with_the_coupling_eV": 3.98, "valence_top_at": "near k = (0.48, 0.37, −0.25)", "conduction_bottom_at": "zone-boundary point k = (0.5, −0.5, 0)", "valence_spin_splitting_meV": 0, "valence_spin_splitting_coefficient_α_eV_Å": 0, "conduction_spin_splitting_meV": 0, "conduction_spin_splitting_coefficient_α_eV_Å": 0}, "ground_state": {"method": "r²SCAN+rVV10", "program": "dft", "energy_above_hull_meV_per_atom": 371, "magnetic_order": "none"}, "notes_on_the_results": {"notes": ["Without the coupling, neither edge is a threefold level that lies clear of the other bands, so no split-off energy is given.", "The remaining notes are on the crystal's structure and ground state.", "Its volume ends 5% smaller than in the measured structure from which it began. The calculation leaves out thermal and zero-point expansion."]}, "run_times": {"this_property": ["r²SCAN single point, 2 runs (28 atoms): 5 s (60 k-points) and 10 s (192 k-points) on 16 vCPUs (AMD EPYC).", "r²SCAN single point with band energies, 3 runs (28 atoms, 60 k-points): from 5 s (bands at 174 k-points) to 8 s (bands at 46 k-points) on 16 vCPUs (AMD EPYC), summing to 18 s.", "r²SCAN+SOC single point with band energies (28 atoms, 60 k-points, with a search for the band edges over many further k-points): 13 s on 16 vCPUs (AMD EPYC).", "Together these used 12 vCPU-minutes."]}}